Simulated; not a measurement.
{"formula": "AcAgF4", "space_group": "P4/mmm", "property": "spin–orbit splittings at the band edges", "method": {"name": "r²SCAN with spin–orbit coupling", "program": "dft", "known_error": "In our tests on 11 semiconductors with no atom heavier than tellurium, r²SCAN's split-off energies were typically 5% under the measured ones (in Carrier and Wei, arXiv:cond-mat/0403409), while its gaps are usually too narrow, and its spin splittings have had only one test against measurement (Sakano et al., arXiv:1205.3005)."}, "notes": ["The bands, and so the gap, were made self-consistent with spin–orbit coupling, with no atom moved.", "The crystal has an inversion, which with time reversal keeps every level twofold, so no band's spins are split.", "The remaining notes are on the crystal's structure and ground state.", "r²SCAN puts Cu's and Ag's filled d levels too high, so such a compound's gap is typically 1 to 2 eV too narrow, and can close.", "With spin–orbit coupling a gap in r²SCAN is usually too narrow, so it needn't be nearer the real one than the gap without."], "values": {"r²SCAN_gap_without_the_coupling_eV": 3.09, "r²SCAN_gap_with_the_coupling_eV": 2.92, "valence_top_at": "Z", "conduction_bottom_at": "Γ", "valence_spin_splitting_meV": 0, "valence_spin_splitting_coefficient_α_eV_Å": 0, "conduction_spin_splitting_meV": 0, "conduction_spin_splitting_coefficient_α_eV_Å": 0}, "structure": {"cell": {"a": 4.206, "c": 5.75}, "sites": [["Ag", "1a", 0, 0, 0], ["Ac", "1d", 0.5, 0.5, 0.5], ["F", "4i", 0, 0.5, 0.2614]], "relaxed_in": "r²SCAN", "starting_structure": "a calculated one from the Alexandria database"}, "ground_state": {"method": "r²SCAN", "program": "dft", "energy_above_hull_meV_per_atom": 84, "magnetic_order": "none"}, "notes_on_the_results": {"notes": ["Without the coupling, neither edge is a threefold level that lies clear of the other bands, so no split-off energy is given.", "The remaining notes are on the crystal's structure and ground state.", "The crystal's relaxation began in space group C2/m with 6 atoms in the primitive cell, and ended within 0.03 Å of the higher symmetry of space group P4/mmm."]}, "run_times": {"this_property": ["r²SCAN+SOC single point with band energies (6 atoms, 96 k-points, with a search for the band edges over many further k-points): 81 s on 16 vCPUs (Intel Xeon)."]}}